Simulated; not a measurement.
{"formula": "Ta6Cr7", "space_group": "R-3m", "property": "electric field gradients and quadrupole couplings", "method": {"name": "r²SCAN", "program": "dft", "known_error": "In our tests on 74 crystals, 83 quadrupole couplings of various elements lay typically 10% from the measured ones, and within 25% four times in five, though small ones can be far off."}, "notes": ["The gradients are for atoms at rest. Vzz is the tensor's principal value of largest size. A coupling is the size of eQVzz/h, for the isotope's tabulated quadrupole moment Q (Stone, IAEA, INDC(NDS)-0833, 2021). A site's number counts its element's sites in the structure's order.", "Spin–orbit coupling is left out, which can move the gradients at and beside Ta. In our tests it moved some heavy elements' by next to nothing, and Bi's in Bi₂Se₃ by over half.", "The remaining notes are on the crystal's structure and ground state.", "r²SCAN puts the magnetic metals Cr, Fe and Co too low in energy beside many of their compounds, so one that has been made can seem unstable, most of all where that element is among its competing phases."], "caution": "Some of these results are doubtful; see the notes after them.", "values": {"sites": {"Ta1": {"Vzz_1e21_V_per_m2": -8.04, "asymmetry": 0.0, "isotope": "181Ta", "quadrupole_coupling_size_MHz": 616, "highest_NQR_line_MHz": 132}, "Ta2": {"Vzz_1e21_V_per_m2": 1.86, "asymmetry": 0.0, "isotope": "181Ta", "quadrupole_coupling_size_MHz": 142, "highest_NQR_line_MHz": 30.5}, "Ta3": {"Vzz_1e21_V_per_m2": 15.7, "asymmetry": 0.0, "isotope": "181Ta", "quadrupole_coupling_size_MHz": 1205, "highest_NQR_line_MHz": 258}, "Cr1": {"Vzz_1e21_V_per_m2": -2.4, "asymmetry": 0.0, "Vzz_axis": "along c", "isotope": "53Cr", "quadrupole_coupling_size_MHz": 8.69, "highest_NQR_line_MHz": 4.34}, "Cr2": {"Vzz_1e21_V_per_m2": 1.31, "asymmetry": 0.08, "Vzz_axis": "at 74° to its shortest bond (to Cr)", "isotope": "53Cr", "quadrupole_coupling_size_MHz": 4.74, "highest_NQR_line_MHz": 2.37}}}, "structure": {"cell": {"a": 4.879, "c": 27.536}, "sites": [["Ta", "6c", 0, 0, 0.1672], ["Ta", "6c", 0, 0, 0.3501], ["Ta", "6c", 0, 0, 0.4521], ["Cr", "3a", 0, 0, 0], ["Cr", "18h", 0.1649, 0.8351, 0.7401]], "relaxed_in": "r²SCAN", "starting_structure": "a calculated one from the Open Quantum Materials Database"}, "ground_state": {"method": "r²SCAN", "program": "dft", "energy_above_hull_meV_per_atom": 63, "magnetic_order": "none"}, "notes_on_the_results": {"notes": ["By Löwdin's projections, Cr1's d orbitals hold 5.25 electrons, and dxy + dx²−y² − (dxz + dyz)/2 − dz² is −0.06, with z along the axis of Vzz; Cr2's d orbitals hold 5.22 electrons, and dxy + dx²−y² − (dxz + dyz)/2 − dz² is +0.06, with z along the axis of Vzz. These counts move charge from anions to cations, so they compare only between sites with like neighbours, and to about 0.03 electron. A positive imbalance makes Vzz more positive, but uneven p orbitals, which aren't counted, often outweigh it.", "At Ta1, Ta2 and Ta3, a coarser mesh of k-points may change the gradient by up to a quarter, or by 0.04 × 10²¹ V/m² where it is small."]}, "run_times": {"this_property": ["r²SCAN single point with electric field gradients (13 atoms, 1,323 k-points): 14 s on 16 vCPUs (AMD EPYC).", "r²SCAN single point with electric field gradients (13 atoms, 500 k-points): 24 s on 4 vCPUs (AMD EPYC).", "r²SCAN single point (13 atoms, 500 k-points): 32 s on 4 vCPUs (AMD EPYC).", "Together these used 7.5 vCPU-minutes."]}}